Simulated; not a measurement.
{"material": "Cu(111) on Ti-ended Ti₂AlN(0001) (211 MAX structure)", "family": "metal films on conducting carbides and nitrides", "design": {"metal": "Cu(111)", "substrate": "Ti2AlN(0001):Ti"}, "interface": "Cu(111) on Ti-ended Ti₂AlN(0001) (211 MAX structure)", "metal_structure": "fcc", "model": "A clean film on a clean face, at 0 K. It is strained to a common cell with at least six of its atoms to a layer, and never to a smaller one or a multiple of that, even where the two lattices match, so it usually meets the face at many different sites. The work of adhesion is the work to part them, or twice the metal's surface energy if that is less. The contact angle follows from it by the Young–Dupré equation.", "method": "r²SCAN+rVV10 with PAW at 450 eV, in the DFT code. The learned potential PET-MAD searched for the face's reconstruction and the film's placing, and DFT relaxed the lowest that it found, with the ceramic's lower half held and the film's outer layers rigid. There is no dipole correction. Each material's crystal and surface energy, and an insulator's band edges, were calculated once beforehand, and aren't among this design's timed runs.", "check_against_measurements": {"summary": "The work of adhesion was compared with published wetting, mostly read at second hand (Samsonov 1980, Xiao 1996, Nicholas 1998, Frage 2002, and others). Nearly all is of liquid drops, whose works were divided by 0.78, the median ratio of the liquids' measured tensions to the calculated surface energies. Only six pairs on these crystals were scored, too few for a verdict. Changes between Ag, Cu, Co and Ni on TiN were 0.89 J/m² off, against 1.68 for predicting none. The one change of substrate was 2.7 J/m² off, against a single doubtful angle for Co on ZrN, so the least change is supported only for a change of metal. On TiN and TiC, Ag, Cu, Co and Sn came out 0.5 to 1.2 J/m² too high. Pairs that reacted in the laboratory or were disputed were left out, though some are allowed here, such as Co on TiC. The angle was not scored, and the height is unchecked. Those six are all on the rock salt structure. Two that were found later, Cu on Mo₂C and Ag on Ti₂SnC, were missed by 0.1 and 0.2 J/m². The second was calculated to wet fully, so its value is just twice silver's surface energy. The other structures are unchecked, as are films of Sb, Bi and compounds.", "properties": {"work of adhesion": {"bar": "missed, with an error in a change of 1.30 J/m² where at most 0.45 was allowed, on 4 independent changes where 8 were needed", "least_change_taken_as_resolved": "1.5 J/m²"}}}, "warnings": ["This face's ending names its highest atoms, or an ionic crystal's highest cation, which needn't make up its whole outer plane."], "work_of_adhesion_J_per_m2": 3.71, "work_to_part_J_per_m2": 4.39, "work_to_part_before_sides_relax_J_per_m2": 4.56, "work_to_part_by_PET_MAD_J_per_m2": 4.08, "given_back_as_sides_relax_J_per_m2": {"film": 0.16, "ceramic": 0.01}, "contact_angle_degrees": 0, "metal_surface_energy_J_per_m2": 1.85, "ceramic_surface_energy_mean_of_both_faces_J_per_m2": 2.55, "first_layer_above_highest_ceramic_atom_angstrom": 2.21, "first_layer_to_nearest_ceramic_atom": {"Cu–Al": {"least_angstrom": 6.89, "mean_angstrom": 6.91, "film_atoms": 13, "film_atoms_near_the_least": 13, "near_means_within_angstrom": 0.35}, "Cu–Ti": {"least_angstrom": 2.44, "mean_angstrom": 2.55, "film_atoms": 13, "film_atoms_near_the_least": 13, "near_means_within_angstrom": 0.35}, "Cu–N": {"least_angstrom": 3.38, "mean_angstrom": 3.55, "film_atoms": 13, "film_atoms_near_the_least": 12, "near_means_within_angstrom": 0.35}}, "in_the_top_angstrom_of_a_cell_of_the_bare_face": "1 Ti", "area_angstrom2": 68.8, "film_principal_strains": [-0.0182, -0.0182], "angle_as_laid_between_film_shortest_in_plane_bond_and_face_shortest_repeat_degrees": 13.9, "k_mesh": [3, 3, 1], "crystals": ["Ti₂AlN is indexed in P63/mmc, with a = 2.971 Å, c = 13.601 Å, as DFT relaxed it. It started from the Materials Project's entry mp-4978, which PET-MAD relaxed first."], "structure_relaxed_by_PET_MAD": {"cell_angstrom": [[8.913, 0.0, 0.0], [-4.456, 7.719, 0.0], [0.0, 0.0, 30.892]], "elements": ["Al", "Al", "Al", "Al", "Al", "Al", "Al", "Al", "Al", "Ti", "Ti", "Ti", "Ti", "Ti", "Ti", "Ti", "Ti", "Ti", "N", "N", "N", "N", "N", "N", "N", "N", "N", "Ti", "Ti", "Ti", "Ti", "Ti", "Ti", "Ti", "Ti", "Ti", "Al", "Al", "Al", "Al", "Al", "Al", "Al", "Al", "Al", "Ti", "Ti", "Ti", "Ti", "Ti", "Ti", "Ti", "Ti", "Ti", "N", "N", "N", "N", "N", "N", "N", "N", "N", "Ti", "Ti", "Ti", "Ti", "Ti", "Ti", "Ti", "Ti", "Ti", "Cu", "Cu", "Cu", "Cu", "Cu", "Cu", "Cu", "Cu", "Cu", "Cu", "Cu", "Cu", "Cu", "Cu", "Cu", "Cu", "Cu", "Cu", "Cu", "Cu", "Cu", "Cu", "Cu", "Cu", "Cu", "Cu", "Cu", "Cu", "Cu", "Cu", "Cu", "Cu", "Cu", "Cu", "Cu", "Cu", "Cu", "Cu", "Cu", "Cu", "Cu", "Cu", "Cu", "Cu", "Cu", "Cu", "Cu", "Cu", "Cu", "Cu", "Cu", "Cu"], "positions_angstrom": [[0.0, 1.715, 5.5], [-1.485, 4.288, 5.5], [-2.971, 6.861, 5.5], [2.971, 1.715, 5.5], [1.486, 4.288, 5.5], [0.0, 6.861, 5.5], [5.942, 1.715, 5.5], [4.456, 4.288, 5.5], [2.971, 6.861, 5.5], [1.486, 0.858, 7.725], [0.0, 3.43, 7.725], [-1.485, 6.003, 7.725], [4.456, 0.858, 7.725], [2.971, 3.43, 7.725], [1.486, 6.003, 7.725], [7.427, 0.858, 7.725], [5.942, 3.43, 7.725], [4.456, 6.003, 7.725], [-4.456, 7.718, 8.906], [-1.485, 2.573, 8.906], [-2.971, 5.146, 8.906], [-1.485, 7.718, 8.906], [1.486, 2.573, 8.906], [0.0, 5.146, 8.906], [1.486, 7.718, 8.906], [4.456, 2.573, 8.906], [2.971, 5.146, 8.906], [0.0, 1.715, 10.068], [-1.486, 4.288, 10.068], [-2.971, 6.861, 10.068], [2.971, 1.715, 10.068], [1.486, 4.288, 10.068], [-0.0, 6.861, 10.068], [5.942, 1.715, 10.068], [4.456, 4.288, 10.068], [2.971, 6.861, 10.068], [1.491, 0.861, 12.298], [0.007, 3.436, 12.298], [-1.485, 6.004, 12.294], [4.451, 0.863, 12.297], [2.972, 3.433, 12.301], [1.486, 6.0, 12.297], [7.427, 0.859, 12.298], [5.937, 3.434, 12.298], [4.456, 5.996, 12.298], [0.008, 1.717, 14.54], [-1.482, 4.287, 14.533], [-2.969, 6.852, 14.534], [2.969, 1.719, 14.551], [1.494, 4.288, 14.55], [-0.003, 6.86, 14.532], [5.934, 1.716, 14.541], [4.455, 4.279, 14.555], [2.972, 6.85, 14.541], [4.454, 7.714, 15.671], [7.432, 2.569, 15.671], [5.948, 5.132, 15.698], [-1.498, 7.716, 15.692], [1.481, 2.576, 15.709], [0.005, 5.153, 15.693], [1.483, 7.72, 15.674], [4.452, 2.565, 15.719], [2.977, 5.147, 15.717], [1.458, 0.848, 16.848], [-0.021, 3.444, 16.844], [-1.486, 6.001, 16.841], [4.446, 0.824, 16.846], [2.962, 3.431, 16.869], [1.486, 6.029, 16.848], [7.427, 0.856, 16.834], [5.966, 3.403, 16.851], [4.484, 6.017, 16.849], [3.534, 5.763, 19.169], [6.1, 6.443, 19.06], [4.388, 8.099, 19.079], [2.738, 9.975, 19.083], [5.34, 4.164, 19.163], [8.584, 6.918, 19.05], [7.006, 8.732, 19.127], [5.182, 10.356, 19.133], [7.771, 4.568, 19.055], [1.965, 7.565, 19.08], [9.32, 9.48, 19.15], [11.965, 3.376, 19.355], [10.145, 4.993, 19.138], [4.061, 4.411, 21.313], [6.473, 4.996, 21.226], [4.734, 6.753, 21.216], [3.032, 8.545, 21.202], [1.348, 10.359, 21.253], [8.848, 5.572, 21.213], [7.156, 7.338, 21.214], [5.45, 9.095, 21.24], [8.194, 3.195, 21.209], [11.216, 6.174, 21.255], [9.545, 7.961, 21.211], [7.858, 9.709, 21.308], [10.556, 3.774, 21.3], [4.404, 3.003, 23.336], [6.804, 3.597, 23.336], [5.09, 5.378, 23.336], [3.376, 7.16, 23.336], [1.662, 8.941, 23.336], [9.204, 4.191, 23.336], [7.49, 5.972, 23.336], [5.776, 7.753, 23.336], [4.062, 9.535, 23.336], [11.603, 4.785, 23.336], [9.889, 6.566, 23.336], [8.175, 8.347, 23.336], [6.461, 10.128, 23.336], [3.719, 5.774, 25.392], [6.119, 6.368, 25.392], [4.404, 8.149, 25.392], [2.69, 9.93, 25.392], [5.433, 3.993, 25.392], [8.518, 6.962, 25.392], [6.804, 8.743, 25.392], [5.09, 10.524, 25.392], [7.833, 4.587, 25.392], [2.005, 7.556, 25.392], [9.204, 9.337, 25.392], [11.946, 3.399, 25.392], [10.232, 5.18, 25.392]]}, "structure_relaxed_by_DFT": {"cell_angstrom": [[8.913, 0.0, 0.0], [-4.456, 7.719, 0.0], [0.0, 0.0, 30.892]], "elements": ["Al", "Al", "Al", "Al", "Al", "Al", "Al", "Al", "Al", "Ti", "Ti", "Ti", "Ti", "Ti", "Ti", "Ti", "Ti", "Ti", "N", "N", "N", "N", "N", "N", "N", "N", "N", "Ti", "Ti", "Ti", "Ti", "Ti", "Ti", "Ti", "Ti", "Ti", "Al", "Al", "Al", "Al", "Al", "Al", "Al", "Al", "Al", "Ti", "Ti", "Ti", "Ti", "Ti", "Ti", "Ti", "Ti", "Ti", "N", "N", "N", "N", "N", "N", "N", "N", "N", "Ti", "Ti", "Ti", "Ti", "Ti", "Ti", "Ti", "Ti", "Ti", "Cu", "Cu", "Cu", "Cu", "Cu", "Cu", "Cu", "Cu", "Cu", "Cu", "Cu", "Cu", "Cu", "Cu", "Cu", "Cu", "Cu", "Cu", "Cu", "Cu", "Cu", "Cu", "Cu", "Cu", "Cu", "Cu", "Cu", "Cu", "Cu", "Cu", "Cu", "Cu", "Cu", "Cu", "Cu", "Cu", "Cu", "Cu", "Cu", "Cu", "Cu", "Cu", "Cu", "Cu", "Cu", "Cu", "Cu", "Cu", "Cu", "Cu", "Cu", "Cu"], "positions_angstrom": [[0.0, 1.715, 5.5], [-1.485, 4.288, 5.5], [-2.971, 6.861, 5.5], [2.971, 1.715, 5.5], [1.486, 4.288, 5.5], [0.0, 6.861, 5.5], [5.942, 1.715, 5.5], [4.456, 4.288, 5.5], [2.971, 6.861, 5.5], [1.486, 0.858, 7.725], [0.0, 3.43, 7.725], [-1.485, 6.003, 7.725], [4.456, 0.858, 7.725], [2.971, 3.43, 7.725], [1.486, 6.003, 7.725], [7.427, 0.858, 7.725], [5.942, 3.43, 7.725], [4.456, 6.003, 7.725], [-4.456, 7.718, 8.906], [-1.485, 2.573, 8.906], [-2.971, 5.146, 8.906], [-1.485, 7.718, 8.906], [1.486, 2.573, 8.906], [0.0, 5.146, 8.906], [1.486, 7.718, 8.906], [4.456, 2.573, 8.906], [2.971, 5.146, 8.906], [0.0, 1.715, 10.068], [-1.486, 4.288, 10.068], [-2.971, 6.861, 10.068], [2.971, 1.715, 10.068], [1.486, 4.288, 10.068], [0.0, 6.861, 10.068], [5.942, 1.715, 10.068], [4.456, 4.288, 10.068], [2.971, 6.861, 10.068], [1.492, 0.86, 12.296], [0.009, 3.433, 12.296], [-1.483, 6.004, 12.291], [4.456, 0.864, 12.296], [2.975, 3.431, 12.3], [1.489, 6.001, 12.296], [7.429, 0.859, 12.296], [5.94, 3.433, 12.296], [4.457, 5.998, 12.296], [0.011, 1.72, 14.535], [-1.479, 4.29, 14.527], [-2.967, 6.86, 14.526], [2.974, 1.724, 14.546], [1.499, 4.289, 14.545], [0.004, 6.865, 14.526], [5.94, 1.721, 14.535], [4.457, 4.283, 14.548], [2.977, 6.856, 14.535], [4.46, 7.717, 15.686], [7.439, 2.574, 15.686], [5.953, 5.137, 15.698], [-1.489, 7.72, 15.694], [1.488, 2.578, 15.725], [0.011, 5.155, 15.693], [1.488, 7.725, 15.687], [4.459, 2.571, 15.734], [2.982, 5.15, 15.729], [1.472, 0.843, 16.853], [-0.014, 3.454, 16.852], [-1.476, 6.005, 16.844], [4.453, 0.826, 16.855], [2.968, 3.435, 16.885], [1.485, 6.031, 16.854], [7.433, 0.859, 16.834], [5.976, 3.419, 16.858], [4.496, 6.016, 16.854], [3.514, 5.776, 19.131], [6.098, 6.462, 19.031], [4.38, 8.1, 19.039], [2.734, 9.974, 19.043], [5.317, 4.182, 19.13], [8.587, 6.916, 19.02], [7.018, 8.745, 19.103], [5.176, 10.347, 19.106], [7.748, 4.565, 19.028], [1.957, 7.577, 19.047], [9.322, 9.493, 19.126], [11.957, 3.384, 19.319], [10.129, 4.979, 19.105], [4.055, 4.414, 21.276], [6.469, 5.001, 21.186], [4.729, 6.753, 21.18], [3.029, 8.548, 21.182], [1.347, 10.366, 21.218], [8.844, 5.575, 21.175], [7.155, 7.34, 21.176], [5.45, 9.093, 21.207], [8.194, 3.197, 21.176], [11.21, 6.174, 21.216], [9.541, 7.966, 21.178], [7.857, 9.715, 21.271], [10.554, 3.775, 21.266], [4.406, 3.001, 23.291], [6.805, 3.595, 23.291], [5.091, 5.376, 23.291], [3.377, 7.157, 23.291], [1.663, 8.938, 23.291], [9.205, 4.188, 23.291], [7.491, 5.97, 23.291], [5.777, 7.751, 23.291], [4.063, 9.532, 23.291], [11.604, 4.782, 23.291], [9.89, 6.564, 23.291], [8.177, 8.345, 23.291], [6.462, 10.126, 23.291], [3.72, 5.772, 25.347], [6.12, 6.366, 25.347], [4.406, 8.147, 25.347], [2.692, 9.928, 25.347], [5.434, 3.991, 25.347], [8.519, 6.959, 25.347], [6.805, 8.741, 25.347], [5.091, 10.522, 25.347], [7.834, 4.584, 25.347], [2.006, 7.553, 25.347], [9.205, 9.334, 25.347], [11.947, 3.397, 25.347], [10.233, 5.178, 25.347]]}, "work_of_adhesion_is_capped": "The calculated work to part is larger than the metal's own work of cohesion, so the work of adhesion is the latter. The work to part is the interface's, and a margin of under about 0.1 J/m² doesn't settle which would break first.", "run_times": ["search of a film's placings with PET-MAD (124 atoms): 62 s on 16 vCPUs (AMD EPYC).", "r²SCAN+rVV10 relaxation of a slab, 5 runs (52 to 124 atoms): 43 to 265 s each on 16 vCPUs (Intel Xeon)."]}